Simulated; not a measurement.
{"formula": "RbTlMgBr6", "space_group": "P312", "property": "orbital make-up of the electronic states", "method": {"name": "r²SCAN+rVV10, with Löwdin's projections of the states", "program": "our DFT code", "known_error": "In our tests on 61 crystals, our DFT code and VASP agreed within 0.05 eV on a centre and 1 point on a share nine times in ten, but another choice of orbitals often changes a share by 10 to 60% of itself, and typically moves a centre by 0.1 eV, or by 0.3 for an early metal's d and 0.7 for a metal's p."}, "notes": ["Our DFT code projects the states on free atoms' orbitals, made orthogonal by Löwdin's method, and our own script averages over energy, so counts and shares are approximate.", "A shell's centre is the mean energy of the middle 80% of its filled states, over all its element's atoms, and its marks are the means around their 10% and 90% points. Its count includes its share of the bonds, so a formally empty shell has one too.", "Energies are from the valence-band top, and states are counted down to −17 eV. A shell may have gaps between its marks, so its centre is a mean and needn't be a level. Weight in a distant band can pull a mark far out, and the centre too.", "The shares of the highest filled and the lowest empty state are means over any states that are degenerate with them. Those within 0.3 eV can differ, since a flatter band nearby can outweigh that state.", "The rest of the states lies in shells that aren't named, such as most elements' outer s, or in no orbital, as between the atoms. Most metals' empty p shells aren't projected on, so their neighbours' counts and shares take in part of that weight.", "These states are calculated without spin–orbit coupling, which would split Br 4p, Rb 4p and Tl 6p.", "The remaining notes are on the crystal's structure and ground state.", "The gap of a halide in r²SCAN+rVV10 is typically 25 to 35% too narrow, by our tests.", "With spin–orbit coupling a gap in r²SCAN+rVV10 is usually too narrow, so it needn't be nearer the real one than the gap without."], "values": {"filled_shells": {"Rb 4p": {"electrons_per_atom": 6.0, "centre_eV": -8.91, "lower_mark_eV": -8.9, "upper_mark_eV": -8.9}, "Tl 6s": {"electrons_per_atom": 1.1, "centre_eV": -5.34, "lower_mark_eV": -10.4, "upper_mark_eV": -5.1}, "Tl 6p": {"electrons_per_atom": 1.4, "centre_eV": null, "lower_mark_eV": null, "upper_mark_eV": -1.6}, "Br 4p": {"electrons_per_atom": 5.5, "centre_eV": -1.07, "lower_mark_eV": -2.7, "upper_mark_eV": -0.2}}, "shares_within_0.3_eV_of_the_valence_band_top_percent": {"Br 4p": 98, "the rest": 1}, "shares_within_0.3_eV_of_the_conduction_band_bottom_percent": {"Br 4p": 54, "Tl 6s": 40, "the rest": 7}, "shares_of_the_highest_filled_state_percent": {"Br 4p": 99, "the rest": 1}, "shares_of_the_lowest_empty_state_percent": {"Br 4p": 48, "Tl 6s": 38, "the rest": 13}}, "structure": {"cell": {"a": 6.996, "c": 7.454}, "sites": [["Rb", "1a", 0, 0, 0], ["Tl", "1d", "1/3", "2/3", 0.5], ["Mg", "1f", "2/3", "1/3", 0.5], ["Br", "6l", 0.3755, 0.01, 0.2886]], "relaxed_in": "r²SCAN+rVV10", "starting_structure": "a calculated one from the Alexandria database"}, "ground_state": {"method": "r²SCAN+rVV10", "program": "our DFT code", "energy_above_hull_meV_per_atom": 29, "magnetic_order": "none"}, "notes_on_the_results": {"notes": ["Part of Tl 6p lies far down, among the s bands, which pull its lower mark down to −13.5 eV, and can pull its centre too, which comes out at −5.86 eV, so neither is given as a value.", "The highest energy at which Rb 4p holds most of the states is −8.85 eV, and the next band begins 3.55 eV above that."]}, "run_times": {"this_property": ["Our DFT code, r²SCAN+rVV10 single point with density of states (9 atoms, 4×4×4 k-mesh, 648-point k-mesh for the density of states): 21 s on 16 vCPUs (Intel Xeon)."]}}